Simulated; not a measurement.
{"formula": "ZrTi2InN", "space_group": "P4/mmm", "property": "electric field gradients and quadrupole couplings", "method": {"name": "r²SCAN", "program": "dft", "known_error": "In our tests on 74 crystals, none a known magnet or with a U, 83 quadrupole couplings lay typically 10% from the measured ones, but small ones can be far off, and in four salts with nearly degenerate d orbitals Fe's Mössbauer splittings were mostly 1.6 to 3 times too large."}, "notes": ["The gradients are for atoms at rest. Vzz is the tensor's principal value of largest size. A coupling is the size of eQVzz/h, for the isotope's tabulated quadrupole moment Q (Stone, IAEA, INDC(NDS)-0833, 2021).", "Spin–orbit coupling is left out, which can move the gradients at and beside In. In our tests it moved some heavy elements' by next to nothing, and Bi's in Bi₂Se₃ by over half.", "The gradients are those of the magnetic state, whose order, uneven filling of the orbitals or slight distortion can give a site a gradient or an asymmetry that the structure's symmetry forbids. Where it makes a site's atoms differ, the largest is given. An NQR line leaves out the hyperfine field of that order, which would split it."], "caution": "Some of these results are doubtful; see the notes after them.", "structure": {"cell": {"a": 4.173, "c": 4.59}, "sites": [["Zr", "1a", 0, 0, 0], ["Ti", "2e", 0, 0.5, 0.5], ["In", "1c", 0.5, 0.5, 0], ["N", "1b", 0, 0, 0.5]], "relaxed_in": "r²SCAN", "starting_structure": "a calculated one from the Alexandria database"}, "values": {"sites": {"Zr": {"Vzz_1e21_V_per_m2": -10.5, "asymmetry": 0.06, "isotope": "91Zr", "quadrupole_coupling_size_MHz": 44.7, "highest_NQR_line_MHz": 13.4}, "Ti": {"Vzz_1e21_V_per_m2": -7.81, "asymmetry": 0.47, "isotope": "49Ti", "quadrupole_coupling_size_MHz": 46.6, "highest_NQR_line_MHz": 9.76}, "In": {"Vzz_1e21_V_per_m2": 4.58, "asymmetry": 0.06, "Vzz_axis": "along c", "isotope": "115In", "quadrupole_coupling_size_MHz": 85.5, "highest_NQR_line_MHz": 14.2}, "N": {"Vzz_1e21_V_per_m2": 0.98, "asymmetry": 0.02, "isotope": "14N", "quadrupole_coupling_size_MHz": 0.487, "highest_NQR_line_MHz": 0.367}}}, "ground_state": {"method": "r²SCAN", "program": "dft", "energy_above_hull_meV_per_atom": 59, "magnetic_order": "antiferromagnetic"}, "notes_on_the_results": {"notes": ["By Löwdin's projections, In's p orbital along the axis of Vzz holds 0.93 electrons, and the two across it 0.92 each on average. These counts move charge from anions to cations, so they compare only between sites with like neighbours, and to about 0.03 electron. In our tests an imbalance of under 0.2 electron followed the gradient poorly.", "At Zr, Ti and N, a coarser mesh of k-points may change the gradient by up to a quarter, or by 0.04 × 10²¹ V/m² where it is small.", "The remaining notes are on the crystal's structure and ground state.", "Only some starts reach its moments, and DFT often gives such a metal moments that the real one lacks, so this one's may not be real."]}, "run_times": {"this_property": ["r²SCAN single point with electric field gradients, 2 runs (10 atoms, spin-polarised): 65 s (1,134 k-points) and 1.8 min (2,400 k-points) on 16 vCPUs (AMD EPYC).", "r²SCAN single point (10 atoms, 576 k-points, spin-polarised): 53 s on 16 vCPUs (AMD EPYC).", "Together these used 61 vCPU-minutes."]}}